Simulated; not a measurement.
{"formula": "RbAgS", "space_group": "P6_3/mmc", "property": "band gap", "method": {"name": "HSE06, without phonons or spin–orbit coupling, but for the values that name the coupling", "program": "dft", "known_error": "In our tests on 80 compounds of Cu or Ag, HSE06 missed the measured gap by 0.35 eV on average, and was usually too narrow."}, "values": {"band_gap_eV": 1.43, "gap_type": "direct", "valence_top_at": "Γ", "conduction_bottom_at": "Γ", "least_direct_gap_eV": 1.43, "band_gap_with_spin_orbit_eV": 1.37}, "structure": {"cell": {"a": 4.368, "c": 9.542}, "sites": [["Rb", "2a", 0, 0, 0], ["Ag", "2c", "1/3", "2/3", 0.25], ["S", "2d", "1/3", "2/3", 0.75]], "relaxed_in": "r²SCAN+rVV10", "starting_structure": "a calculated one from the Alexandria database"}, "ground_state": {"method": "r²SCAN+rVV10", "program": "dft", "energy_above_hull_meV_per_atom": 0, "band_gap_eV": 0.79, "magnetic_order": "none"}, "notes_on_the_results": {"notes": ["The gap with spin–orbit coupling is HSE06's, less the 0.06 eV that the coupling takes from the gap in r²SCAN on this structure."]}, "run_times": {"this_property": ["HSE06 single point with band energies (6 atoms, 108 k-points, bands at 1 k-point): 17 s on 16 vCPUs (Intel Xeon).", "r²SCAN single point, 2 runs (6 atoms): 5 s (81 k-points) and 7 s (324 k-points) on 4 vCPUs (Intel Xeon).", "r²SCAN single point with band energies, 2 runs (6 atoms, 196 k-points): 7 s (bands at 3 k-points) and 14 s (bands at 76 k-points) on 4 vCPUs (Intel Xeon).", "r²SCAN+SOC single point with band energies (6 atoms, 108 k-points, with a search for the band edges over many further k-points): 9 s on 16 vCPUs (Intel Xeon).", "Together these used 9.1 vCPU-minutes.", "Of these, the runs added for a study of the band edges with spin–orbit coupling (methods run: r²SCAN, r²SCAN+SOC) used 4.6 vCPU-minutes.", "A calculation may also rest on runs that weren't added for it."]}}